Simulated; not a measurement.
{"formula": "Ti6CuSn2", "space_group": "P-62m", "property": "Bader charges", "method": {"name": "r²SCAN, with Bader's analysis of the density", "program": "our DFT code", "known_error": "In our tests on over 100 crystals, our DFT code's and VASP's mean charges of an element differed by 0.01 e in the median, and by about 0.3 e at most, in perchlorates, where our DFT code's match a calculation with all the electrons."}, "notes": ["A Bader charge is not an oxidation state: in a salt it's usually smaller, and in an alloy it also counts how the atoms share the space.", "Our own script averages the atoms' charges, and gives any maximum of the density on a bond between two like atoms of a non-metal or metalloid to those atoms.", "Electrons between the atoms, as in an electride, count as an atom's unless the density has a maximum there.", "The values leave out spin–orbit coupling.", "The remaining notes are on the crystal's structure and ground state.", "r²SCAN can give a metal moments that are too large, or that the real one lacks, and can choose the wrong order."], "caution": "The crystal's structure or ground state is in some doubt; see the notes after the results.", "structure": {"cell": {"a": 7.412, "c": 3.378}, "sites": [["Ti", "3f", 0.3824, 0, 0], ["Ti", "3g", 0.7511, 0, 0.5], ["Cu", "1a", 0, 0, 0], ["Sn", "2d", "1/3", "2/3", 0.5]], "relaxed_in": "r²SCAN", "starting_structure": "a calculated one from the Alexandria database"}, "values": {"mean_charges_e": {"Ti": 0.96, "Cu": -2.19, "Sn": -1.78}, "mean_basin_volumes_Å3": {"Ti": 13.5, "Cu": 21.7, "Sn": 29.1}}, "ground_state": {"method": "r²SCAN", "program": "our DFT code", "energy_above_hull_meV_per_atom": 73, "magnetic_order": "antiferromagnetic"}, "notes_on_the_results": {"notes": ["The remaining notes are on the crystal's structure and ground state.", "In its magnetic order, a distortion shifts atoms by up to 0.03 Å, which is averaged out in the structure that is given."]}, "run_times": {"this_property": ["Our DFT code, r²SCAN single point with Bader charges (18 atoms, 392 k-points, spin-polarised): 73 s on 16 vCPUs (AMD EPYC)."]}}